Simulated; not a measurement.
{"reaction": "SnMe3(NHMe) → SnMe3 + NHMe", "what": "Loss of NHMe from trimethyl(methylamido)tin as a radical, in the gas", "ligands": {"Me": "methyl", "NHMe": "methylamido"}, "about": "Each species is calculated as one uncharged molecule in vacuum, in its lowest form found, whatever its form in a real solid, liquid or vapour. Molecules are chosen to fill series, and some have never been made.", "series": ["Loss of NHMe from MMe3(NHMe) as a radical, in the gas", "Loss of X from SnMe3X as a radical, in the gas", "Loss of NHMe from Sn(NHMe)Z3 as a radical, in the gas"], "method": {"program": "The DFT code, in Gaussian basis sets, with all electrons and scalar relativity (X2C).", "structures": "Shapes, conformers and spins were searched with the learned potential OrbMol-v2. The lowest few of each spin were then relaxed in PBE0-D3(BJ), which also gave the harmonic vibrations. That used x2c-TZVPPall on C and H, and the energies' basis on other atoms.", "energies": "Single points on those structures, each with a search for lower electronic states, in x2c-TZVPPall (quadruple zeta from K on) with added diffuse functions, and with no counterpoise correction. Open shells are unrestricted, and so is a singlet where that lowers it. Each species has the spin that is lowest in ωB97M-V, which is the main method. ωB97M(2) is a double hybrid.", "CCSD(T)": "On restricted Hartree–Fock orbitals, in x2c-TZVPPall, plus MP2's change on going to x2c-QZVPPall with added diffuse functions. Hf to Hg instead have cc-pwCVTZ-PP and cc-pwCVQZ-PP, with core potentials. The valence is correlated, with any shells just under it, and the rest is frozen. It isn't extrapolated to a complete basis.", "thermal_terms": "An ideal gas at 1 bar, of rigid rotors with PBE0-D3(BJ)'s unscaled harmonic vibrations. The entropy of modes under about 100 cm⁻¹ is damped by Grimme's formula. Only one conformer counts, so entropies and free energies of floppy molecules are rough. All the methods share these terms, and the spin–orbit shift.", "charges_and_bond_orders": "Intrinsic charges and spin populations come from the DFT code's own form of intrinsic atomic orbitals, and bond orders are Wiberg–Mayer indices in similar orbitals.", "spin_orbit_coupling": "Its shift is that of self-consistent two-component PBE0, in a triple-zeta basis with spin–orbit core potentials on heavy atoms. A light degenerate radical has its first-order lowering instead, and a free F, Cl or Br atom has its hydride's shift plus that lowering (an atom's from the DFT code's built-in PBE atom)."}, "check_against_measurements": "This reaction counts as unchecked, as the check had too few cases like it. On 36 measured main-group bond enthalpies (nearly all to H, halogens or alkyls, and none of them to Ga or In), ωB97M-V is off by a mean of 10 kJ/mol (3.1%), and passes the marks that were set beforehand.", "check_of_the_search": "Of 139 random reactions that were searched again, with 2.5 times the effort and other random starts, 0 of 263 species and 2 of 32 saddles came out over 4 kJ/mol lower. The largest fall in a barrier was 41 kJ/mol (13%). The reaction enthalpies moved by a mean of 0.1 kJ/mol (0.04%). That leaves out 1 whose repeat hadn't ended.", "products_less_reactants": {"enthalpy_at_298_K_kJ_per_mol": {"ωB97M-V": 289.0, "PBE0-D3(BJ)": 275.9, "r²SCAN-D4": 262.6, "ωB97M(2)": 296.9, "CCSD(T)": 295.3}, "agreement": "The 5 values agree on its sign. They span 34 kJ/mol, or 12% of ωB97M-V's.", "its_parts_kJ_per_mol": {"ωB97M-V electronic energy": 302.2, "spin–orbit shift": -0.4, "PBE0-D3(BJ) zero-point energy": -14.6, "heating to 298 K": 1.7}, "PBE0-D3(BJ)_entropy_at_298_K_J_per_mol_K": 163, "ωB97M-V_Gibbs_energy_at_1_bar_kJ_per_mol": {"298 K": 240, "500 K": 206, "700 K": 172}, "D3(BJ)_dispersion's_part_of_PBE0's_value_kJ_per_mol": 10.1}, "the_broken_bond_in_PBE0-D3(BJ)": {"ligand": "NHMe", "distances_Å": {"Sn–N": 2.042}, "bond_order": 0.81, "relaxed_force_constant_N_per_m": 252, "ligand's_intrinsic_charge_e": -0.4, "ligand's_Bader_charge_e": -0.57, "electronic_energy_to_part_the_unrelaxed_fragments_kJ_per_mol": 296, "their_relaxation_afterwards_kJ_per_mol": {"the rest": -4, "the ligand": -4}}, "ceilings_on_the_rate": {"method": "A rough ceiling, as no path was searched: the equilibrium constant, times the rate at which the two products would rejoin if every collision of hard spheres 5 Å across did so, and at most kT/h. A barrier to rejoining, a change of spin or the need to line up makes the real rate lower, perhaps by powers of ten. It's the forward rate alone, in the high-pressure limit, so a small molecule at a reactor's pressure can be far slower, and a surface far faster. The rates aren't checked against measurements, and an error of 10 kJ/mol changes one 8-fold at 300 °C. The methods share their entropies, whose error can be tenfold too, and isn't in the spread.", "200 °C": {"log10_of_the_rate_per_s": {"ωB97M-V": -13.3, "PBE0-D3(BJ)": -11.9, "r²SCAN-D4": -10.4, "ωB97M(2)": -14.2, "CCSD(T)": -14.0}, "spread_across_methods_in_powers_of_ten": 3.8, "in_ωB97M-V": {"set_by": "the products' parting", "ΔH_kJ_per_mol": 288, "log10_of_the_prefactor_of_exp(−ΔH/RT)_per_s": 18.4}}, "300 °C": {"log10_of_the_rate_per_s": {"ωB97M-V": -7.8, "PBE0-D3(BJ)": -6.6, "r²SCAN-D4": -5.4, "ωB97M(2)": -8.5, "CCSD(T)": -8.3}, "spread_across_methods_in_powers_of_ten": 3.1, "in_ωB97M-V": {"set_by": "the products' parting", "ΔH_kJ_per_mol": 287, "log10_of_the_prefactor_of_exp(−ΔH/RT)_per_s": 18.4}}, "400 °C": {"log10_of_the_rate_per_s": {"ωB97M-V": -3.9, "PBE0-D3(BJ)": -2.9, "r²SCAN-D4": -1.8, "ωB97M(2)": -4.5, "CCSD(T)": -4.4}, "spread_across_methods_in_powers_of_ten": 2.7, "in_ωB97M-V": {"set_by": "the products' parting", "ΔH_kJ_per_mol": 286, "log10_of_the_prefactor_of_exp(−ΔH/RT)_per_s": 18.3}}}, "species": [{"species": "SnMe3(NHMe)", "name": "trimethyl(methylamido)tin", "formula": "C4H13NSn", "spin": "singlet", "starts_relaxed": {"by the learned potential": 24, "by DFT, until clearly higher": 1}, "in_PBE0-D3(BJ)": {"bonds_to_the_centre": [{"ligand": "Me", "count": 2, "distances_Å": {"Sn–C": 2.14}, "bond_order": 0.88, "relaxed_force_constant_N_per_m": 217, "ligand's_intrinsic_charge_e": -0.28}, {"ligand": "Me", "count": 1, "distances_Å": {"Sn–C": 2.153}, "bond_order": 0.84, "relaxed_force_constant_N_per_m": 206, "ligand's_intrinsic_charge_e": -0.31}, {"ligand": "NHMe", "count": 1, "distances_Å": {"Sn–N": 2.042}, "bond_order": 0.81, "relaxed_force_constant_N_per_m": 252, "ligand's_intrinsic_charge_e": -0.4}], "angles_degrees": {"C–Sn–C": [110, 112, 113], "C–Sn–N": [105, 111]}, "centre's_charge_e": {"intrinsic": 1.28, "Bader": 1.74}, "dipole_moment_D": 0.96, "highest_filled_level_eV": -6.08, "orbital_gap_eV": 5.69, "zero_point_energy_kJ_per_mol": 423.3, "entropy_at_298_K_J_per_mol_K": 455, "strongest_harmonic_infrared_bands_[cm⁻¹,km/mol]": [[484, 79], [777, 156], [1115, 88], [2964, 102], [3043, 47]], "atoms_Å": "Sn 0.000 0.000 0.000; C -2.008 0.055 -0.737; H -2.702 -0.283 0.033; H -2.102 -0.598 -1.605; H -2.280 1.070 -1.027; C 0.253 1.278 1.713; H -0.471 1.019 2.485; H 0.110 2.323 1.435; H 1.257 1.162 2.122; C 1.456 0.466 -1.498; H 2.461 0.351 -1.093; H 1.339 -0.209 -2.345; H 1.336 1.493 -1.842; C 1.626 -2.311 1.068; N 0.347 -1.953 0.485; H 1.743 -3.399 1.110; H 2.436 -1.937 0.436; H 1.803 -1.923 2.083; H -0.414 -2.370 1.003"}}, {"species": "SnMe3", "name": "trimethyltin", "formula": "C3H9Sn", "spin": "doublet", "⟨S²⟩_in_ωB97M-V": 0.752, "starts_relaxed": {"by the learned potential": 16, "by DFT, until clearly higher": 1}, "in_PBE0-D3(BJ)": {"bonds_to_the_centre": [{"ligand": "Me", "count": 3, "distances_Å": {"Sn–C": 2.164}, "bond_order": 0.91, "relaxed_force_constant_N_per_m": 194, "ligand's_intrinsic_charge_e": -0.28}], "angles_degrees": {"C–Sn–C": [108]}, "centre's_charge_e": {"intrinsic": 0.84, "Bader": 1.14}, "centre's_intrinsic_spin_population": 0.81, "dipole_moment_D": 0.38, "highest_filled_level_eV": -5.3, "orbital_gap_eV": 2.93, "zero_point_energy_kJ_per_mol": 280.2, "entropy_at_298_K_J_per_mol_K": 373, "strongest_harmonic_infrared_bands_[cm⁻¹,km/mol]": [[513, 70], [776, 134], [3052, 39], [3145, 23], [3166, 16]], "atoms_Å": "Sn 0.000 0.000 0.000; C 1.465 -0.328 1.559; H 2.473 -0.183 1.174; H 1.284 0.391 2.361; H 1.377 -1.337 1.961; C -1.965 -0.223 0.880; H -2.063 0.494 1.698; H -2.096 -1.230 1.273; H -2.740 -0.026 0.140; C 0.196 2.050 -0.667; H -0.552 2.279 -1.426; H 0.046 2.709 0.191; H 1.188 2.225 -1.080"}}, {"species": "NHMe", "name": "methylaminyl radical", "formula": "CH4N", "smiles": "C[NH]", "spin": "doublet", "⟨S²⟩_in_ωB97M-V": 0.754}], "run_times": ["search over shapes, conformers and spins, with the learned potential OrbMol-v2, 3 runs (6 to 19 atoms): 15 to 139 s each on 4 vCPUs (AMD EPYC).", "PBE0-D3(BJ) relaxations and vibrations, in the DFT code (19 atoms): 147 s on 8 vCPUs (AMD EPYC).", "single points in four functionals, with PBE0's charges and bond orders, in the DFT code (19 atoms): 113 s on 8 vCPUs (AMD EPYC).", "PBE0-D3(BJ) relaxations and vibrations, in the DFT code, 2 runs (6 to 13 atoms): 23 to 248 s each on 4 vCPUs (AMD EPYC).", "single points in four functionals, with PBE0's charges and bond orders, in the DFT code, 2 runs (6 to 13 atoms): 20 to 102 s each on 4 vCPUs (AMD EPYC).", "PBE0 single points without and with spin–orbit coupling, in the DFT code (19 atoms): 14 s on 8 vCPUs (AMD EPYC).", "CCSD(T) in a triple-zeta basis, and MP2 in a quadruple-zeta one, in the DFT code, 2 runs (13 to 19 atoms): 183 to 256 s each on 16 vCPUs (AMD EPYC).", "PBE0 single points without and with spin–orbit coupling, in the DFT code, 2 runs (6 to 13 atoms): 8 to 35 s each on 4 vCPUs (AMD EPYC).", "CCSD(T) in a triple-zeta basis, and MP2 in a quadruple-zeta one, in the DFT code (6 atoms): 11 s on 4 vCPUs (AMD EPYC).", "PBE0-D3(BJ) single points of the two unrelaxed fragments, in the DFT code (13 atoms): 9 s on 4 vCPUs (AMD EPYC)."]}